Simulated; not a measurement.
{"formula": "RuS3O9", "space_group": "Cc", "property": "refractive index and optical absorption", "method": {"name": "r²SCAN by independent particles, moved to HSE06's gap, without excitons, local fields, phonons or spin–orbit coupling", "program": "dft", "known_error": "In our tests on 54 crystals with direct gaps over 1.2 eV, it missed the refractive index measured below the gap by 3% on average, while Abbe numbers were about a quarter too high, and absorption near the edge was often only half the measured."}, "notes": ["If this gap lies between the filled and the empty d levels of Ru, excitations within that shell can absorb light far below it.", "The onsets share the error of HSE06's gap. In our tests on 13 compounds of Ru, Rh or Os without moments, to which it gave under 2.3 eV, HSE06's gap was always wider than the measured one, by 0.35 eV on average.", "Coordinates of k are in the reciprocal axes of the conventional cell.", "The remaining notes are on the crystal's structure and ground state.", "The gap in r²SCAN is typically 20 to 30% too narrow, by our tests."], "values": {"refractive_index_at_long_wavelengths": 1.95, "electronic_permittivity": 3.8, "refractive_index_at_589_nm": 2.07, "refractive_index_at_589_nm_by_polarisation": {"at 11° from c": 1.87, "along b": 1.93, "at 51° from a": 2.38}, "birefringence_at_long_wavelengths": 0.35, "birefringence_at_589_nm": 0.507, "abbe_number": 7.5, "onset_of_direct_absorption_at_1_per_μm_eV": 2.88, "onset_above_band_gap_eV": 0.1, "onset_of_direct_absorption_at_10_per_μm_eV": 3.13, "direct_absorption_at_589_nm_per_μm": 0, "efficiency_of_an_ideal_solar_cell_0.5_μm_thick_by_direct_absorption_percent": 5.7}, "structure": {"cell": {"a": 12.879, "b": 7.667, "c": 9.354, "beta": 130.02}, "sites": [["Ru", "4a", 0, 0.2332, 0], ["S", "4a", 0.0952, 0.4214, 0.7863], ["S", "4a", 0.2016, 0.0563, 0.2265], ["S", "4a", 0.3408, 0.4531, 0.633], ["O", "4a", 0.0245, 0.4252, 0.8637], ["O", "4a", 0.0626, 0.2778, 0.6686], ["O", "4a", 0.0945, 0.4049, 0.2226], ["O", "4a", 0.1657, 0.1094, 0.0442], ["O", "4a", 0.2551, 0.3991, 0.9656], ["O", "4a", 0.2556, 0.3093, 0.5897], ["O", "4a", 0.3307, 0.1303, 0.3974], ["O", "4a", 0.3807, 0.4491, 0.2956], ["O", "4a", 0.4583, 0.4217, 0.6457]], "relaxed_in": "r²SCAN", "starting_structure": "a calculated one from the Alexandria database"}, "ground_state": {"method": "r²SCAN", "program": "dft", "energy_above_hull_meV_per_atom": 45, "magnetic_order": "none"}, "notes_on_the_results": {"notes": ["Every transition is moved up by 1.20 eV, which makes the least direct gap 2.85 eV, as in HSE06. The band gap in HSE06 is 2.78 eV, and without phonons nothing is absorbed between the two.", "The transition across r²SCAN's least direct gap, at a point near k = (0.8, 0.08, −0.77), is forbidden or nearly so: its Kane energy 2|p|²/m is under 0.01 eV. No transition at that point up to 3.0 eV higher has a mean Kane energy of 1 eV.", "The polarisations' onsets lie close together: their spread, from where one reaches 1 per μm to where all do, is 0.07 eV.", "Up to 10 eV, the mean ε₂, smoothed by 0.1 eV, has peaks of 3.6 at 3.2 eV, 3.1 at 4.3 eV and 2.1 at 6.8 eV.", "Sunlight (AM1.5G) offers 3.2 mA/cm² above the band gap of 2.78 eV, of which a film 500 nm thick on a mirror, with no reflection at its front, absorbs 2.5 by direct transitions. With only the radiative loss of a perfect absorber with that gap, a film's efficiency would be 5.7%."]}, "run_times": {"this_property": ["HSE06 single point with band energies (26 atoms, 3×3×3 k-mesh, bands at 8 k-points): 42 s on 16 vCPUs (AMD EPYC).", "r²SCAN single point with independent-particle optics (26 atoms, 45 k-points, 175 bands, k·p interpolation between the k-points): 93 s on 4 vCPUs (AMD EPYC).", "r²SCAN single point with independent-particle optics (26 atoms, 45 k-points, 1 k-point for the optics, 47 empty bands): 50 s on 4 vCPUs (AMD EPYC).", "Together these used 21 vCPU-minutes."]}}